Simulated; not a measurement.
{"formula": "RbBr2F", "space_group": "P4/mmm", "property": "effective masses", "method": {"name": "r²SCAN+rVV10 without spin–orbit coupling or phonons, as the bare bands' conductivity masses, averaged over each edge's carriers at 300 K", "program": "The DFT code and BoltzTraP2 26.3.1", "known_error": "In our tests against HSE06 with spin–orbit coupling, r²SCAN's mean masses were 8% off for the electrons of 12 semiconductors and 13% off for the holes of nine, which were mostly too light."}, "notes": ["A carrier's mass is the harmonic mean over directions.", "The distance to the next band is the least at one k-point, among the states within 0.1 eV of the edge.", "The remaining notes are on the crystal's structure and ground state.", "The gap of a halide in r²SCAN+rVV10 is typically 25 to 35% too narrow, by our tests."], "caution": "Some of these results are doubtful; see the notes after them.", "values": {"electron_mass_mₑ": 0.43, "electron_masses_by_direction_mₑ": {"in the ab plane": 2.5, "along c": 0.16}, "electron_density_of_states_mass_mₑ": 0.93, "effective_density_of_conduction_states_at_300_K_per_cm3": 2.3e+19, "conduction_bottom_at": "Z", "distance_to_the_next_conduction_band_eV": 3.6, "hole_mass_mₑ": 1.7, "hole_masses_by_direction_mₑ": {"in the ab plane": 1.4, "along c": 2.5}, "hole_density_of_states_mass_mₑ": 3.9, "effective_density_of_valence_states_at_300_K_per_cm3": 2e+20, "valence_top_at": "R", "distance_to_the_next_valence_band_eV": 0.29}, "structure": {"cell": {"a": 3.97, "c": 7.303}, "sites": [["Rb", "1a", 0, 0, 0], ["Br", "2h", 0.5, 0.5, 0.3385], ["F", "1c", 0.5, 0.5, 0]], "relaxed_in": "r²SCAN+rVV10", "starting_structure": "a calculated one, made by putting other elements into a structure from the Materials Project or the Crystallography Open Database and relaxing it with the learned potential PET-OMat"}, "ground_state": {"method": "r²SCAN+rVV10", "program": "dft", "energy_above_hull_meV_per_atom": 5, "magnetic_order": "none"}, "notes_on_the_results": {"notes": ["With spin–orbit coupling the valence top is at Z, so the holes' masses may differ from these."]}, "run_times": {"this_property": ["r²SCAN+rVV10 single point with band energies, 6 runs (4 atoms, 72 k-points): from 4 s (bands at 56 k-points) to 9 s (bands at 320 k-points) on 4 vCPUs (AMD EPYC), summing to 38 s.", "BoltzTraP2, band interpolation and Boltzmann transport (4 atoms, 3 bands, 691 irreducible k-points): 21 s on 4 vCPUs (Intel Xeon).", "Together these used 3.9 vCPU-minutes."]}}